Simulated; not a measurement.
{"formula": "CaSn2O4", "space_group": "Imma", "property": "band gap", "method": {"name": "HSE06, without phonons or spin–orbit coupling, but for the values that name the coupling", "program": "dft", "known_error": "In our tests on 31 oxides and halides of Zn, Cd, Ga, In, Ge, Sn or Sb, HSE06's gap was nearly always narrower than the measured one, by 0.55 eV on average."}, "notes": ["HSE06's band edges were sought on its k-mesh, at points where the ground state's bands lie at or near their edges, and where its own levels pointed to a narrower gap. So a place that symmetry doesn't fix is usually taken from those bands, and is only rough.", "The change that spin–orbit coupling makes to the gap is from HSE06 made self-consistent with it.", "Coordinates of k are in the reciprocal axes of the conventional cell."], "caution": "The crystal's structure or ground state is in some doubt; see the notes after the results.", "structure": {"cell": {"a": 6.241, "b": 7.549, "c": 9.138}, "sites": [["Ca", "4a", 0, 0, 0], ["Sn", "4c", 0.25, 0.25, 0.25], ["Sn", "4e", 0, 0.25, 0.6297], ["O", "8h", 0, 0.0687, 0.2475], ["O", "8i", 0.2452, 0.25, 0.0195]], "relaxed_in": "r²SCAN", "starting_structure": "a calculated one from the Alexandria database"}, "values": {"band_gap_eV": 2.37, "gap_type": "indirect", "valence_top_at": "near k = (0, 0.6, 0)", "conduction_bottom_at": "Γ", "least_direct_gap_eV": 2.7, "least_direct_gap_at": "near k = (0.12, 0.5, 0.48)", "band_gap_with_spin_orbit_eV": 2.36, "least_direct_gap_with_spin_orbit_eV": 2.69}, "ground_state": {"method": "r²SCAN", "program": "dft", "energy_above_hull_meV_per_atom": 119, "band_gap_eV": 1.84, "band_gap_with_spin_orbit_eV": 1.83, "magnetic_order": "none"}, "notes_on_the_results": {"notes": ["The remaining notes are on the crystal's structure and ground state.", "Learned potentials relaxed some other structures of this formula and put them higher, and DFT didn't calculate them, so one may still be lower."]}, "run_times": {"this_property": ["HSE06 single point with band energies, 2 runs (14 atoms): 15 s (3×3×3 k-mesh, bands at 2 k-points) and 23 s (45 k-points, bands at 3 k-points) on 16 vCPUs (AMD EPYC).", "HSE06+SOC single point with band energies (14 atoms, 3×3×3 k-mesh, bands at 2 k-points): 1.9 min on 16 vCPUs (AMD EPYC).", "Together these used 40 vCPU-minutes."]}}